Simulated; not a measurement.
{"molecule": "GeCl3(Me-amd)", "what": "The cross section and rate for the ionisation of trichloro(N,N'-dimethylacetamidinato)germane by electrons, with its polarisability, in the gas", "formula": "C4H9Cl3GeN2", "ligands": {"Me-amd": "N,N'-dimethylacetamidinato"}, "about": "Each species is calculated as one molecule in vacuum, in its lowest form found. Molecules are chosen to fill series, and some have never been made.", "series": ["The ions of MCl3(Me-amd), in the gas", "The ions of GeCl3X, in the gas"], "method": {"structure": "The lowest form found of the neutral, a singlet, from starts that the learned potential OrbMol-v2 proposed. It was relaxed in ωB97X-D3(BJ), in PySCF.", "cross_section": "The binary-encounter-Bethe (BEB) model of Kim and Rudd (Phys. Rev. A 50, 3954), a formula with no fitted constant, on the binding and kinetic energies of Hartree–Fock orbitals from PySCF 2.15.1. Those are in def2-TZVP. The level with the largest share (99%) of the orbital that ωB97X-D3(BJ)'s ion lacks is moved to ωB97M-V's vertical ionisation energy, as is any that lies above that, and the others keep Hartree–Fock's energies, which are often too deep. The rates depend strongly on those levels, so they're rougher than the peak. It's the total over all the ions that a collision gives, but leaves out excitation followed by autoionisation. Orbitals of like energies are listed together. Atoms beyond Ne have that basis uncontracted, and SBKJC core potentials, after Huo and Kim (Chem. Phys. Lett. 319, 576). Ionisation from those cores is left out.", "on_G₀W₀'s_levels": "The same sum, on ωB97X-D3(BJ)'s orbitals in that basis, with their binding energies from PySCF's G₀W₀ (density-fitted, by analytic continuation), and with no level moved. Each estimates a band of the photoelectron spectrum, without spin–orbit coupling, though beyond about 20 eV a real band often breaks up into satellites. Levels that DFT puts deeper than 40 eV only keep DFT's energies, and are marked so. A level's make-up is Löwdin's, in the free atoms' orbitals.", "dipole_and_polarisability": "ωB97M-V without its VV10 term, in PySCF, with all electrons in x2c-TZVPPall and diffuse functions. The polarisability is the electronic part alone, from the dipole in small static fields."}, "checks_against_measurements": ["On 13 measured peak cross sections of main-group molecules (etchants, CO2 and halides of Si, Ga, Ge and Sn), BEB on Hartree–Fock's levels is off by a mean of 1.54 Å² (20.6%), and it misses the limits that were set beforehand (20% in values, 50% in their differences, and 85% of those with the right sign). Its mean signed error is -9.8%, and its largest is 3.71 Å². Its differences between related molecules are 38% off, and 10 of the 11 that are clearly not zero have the right sign. On those 13, BEB on G₀W₀'s levels is off by 22.7%, and misses the limits too. On 7 more (alcohols, oxides of nitrogen and C2H2), which are too few to judge, the two are off by 12.5% and 20.6%, or 16.1% and 19.5% with a rough value for SiMe4.", "The rates, and the cross sections away from the peak, aren't checked.", "On 240 measured photoelectron bands up to 20 eV, of 50 small closed-shell molecules with no metal (matched in order), G₀W₀ is off by a mean of 0.24 eV (1.6%) and at most 1.0 eV, which passes the limit of 3% that was set beforehand. On 58 measured first bands of closed shells, many with heavy atoms, G₀W₀ is off by a mean of 0.15 eV (1.3%) and at most 0.5 eV, which passes the limit of 3% that was set beforehand. Radicals' aren't checked.", "On 16 measured polarisabilities (of hydrides, halides, three metallocenes and OsO4), ωB97M-V is off by a mean of 0.31 Å³ (3.6%), which passes the limit of 6% that was set beforehand, as do its trends. It had no case like this one, so this counts as unchecked."], "vertical_ionisation_energy_eV": {"ωB97M-V": 8.8, "PBE0-D3(BJ)": 8.64, "r²SCAN-D4": 8.52, "B2GP-PLYP-D3(BJ)": 8.88}, "Hartree–Fock_orbitals_[binding_eV,kinetic_eV,electrons]": [[10.1, 44.8, 2, "moved to the ionisation energy"], [11.5, 25.6, 4], [11.8, 35.6, 2], [12.1, 24.1, 2], [12.1, 26.5, 2], [12.6, 25.3, 4], [13.5, 29.7, 2], [13.9, 29.6, 2], [14.5, 27.1, 2], [14.7, 23.4, 2], [15.8, 36.4, 2], [16.1, 32.7, 2], [16.5, 27.3, 6], [17.7, 27.2, 2], [18.2, 27.1, 2], [19.1, 33.0, 2], [19.3, 37.2, 2], [21.3, 34.1, 2], [24.8, 42.1, 2], [27.2, 37.4, 2], [28.4, 33.9, 2], [28.5, 19.2, 2], [29.0, 14.6, 2], [29.9, 13.4, 2], [32.5, 50.9, 2], [36.2, 48.2, 2], [307.5, 435.9, 8], [424.1, 601.8, 4]], "BEB_cross_section_Å²": {"10 eV": 0.173, "12 eV": 0.589, "15 eV": 3.04, "20 eV": 8.45, "30 eV": 16.6, "50 eV": 23.7, "70 eV": 25.2, "100 eV": 24.5, "200 eV": 19.4, "500 eV": 11.3, "1000 eV": 6.82}, "its_peak": {"eV": 74, "Å²": 25.2}, "BEB_rate_coefficient_for_Maxwellian_electrons_m³_per_s": {"kT = 2 eV": {"value": 5e-16, "with_the_methods'_highest_and_lowest_ionisation_energies": [4.9e-16, 5.4e-16]}, "kT = 3 eV": {"value": 4.3e-15, "with_the_methods'_highest_and_lowest_ionisation_energies": [4.3e-15, 4.5e-15]}, "kT = 5 eV": {"value": 3e-14, "with_the_methods'_highest_and_lowest_ionisation_energies": [3e-14, 3.1e-14]}, "kT = 10 eV": {"value": 1.7e-13, "with_the_methods'_highest_and_lowest_ionisation_energies": [1.7e-13, 1.7e-13]}}, "on_G₀W₀'s_levels": {"G₀W₀_levels_[binding_eV,kinetic_eV,electrons,make-up]": [[9.1, 46.6, 2, "80% N 2p"], [10.7, 24.9, 2, "99% Cl 3p"], [10.7, 28.8, 2, "86% Cl 3p"], [10.9, 35.0, 2, "59% Cl 3p, 25% N 2p"], [11.3, 24.3, 2, "98% Cl 3p"], [11.3, 27.5, 2, "87% Cl 3p"], [11.7, 23.7, 2, "93% Cl 3p"], [11.7, 27.4, 2, "79% Cl 3p"], [12.5, 31.1, 2, "30% C 2p, 30% Cl 3p"], [12.9, 29.8, 2, "35% Cl 3p, 22% C 2p"], [13.5, 26.6, 2, "37% Cl 3p, 21% C 2p"], [13.7, 23.1, 2, "53% Cl 3p"], [14.6, 36.8, 2, "45% C 2p, 25% N 2p"], [15.0, 34.2, 2, "52% C 2p, 29% H 1s"], [15.3, 28.0, 6, "54% C 2p, 29% H 1s"], [16.4, 27.7, 4, "43% C 2p"], [17.3, 33.1, 2, "43% C 2p, 30% N 2p"], [17.6, 38.9, 2, "35% C 2p, 24% N 2p"], [19.0, 32.1, 2, "26% N 2p"], [22.0, 43.7, 2, "32% C 2s, 29% H 1s"], [24.0, 38.1, 2, "38% C 2s, 27% N 2p"], [24.3, 23.7, 2, "58% Cl 3s"], [24.4, 14.7, 2, "86% Cl 3s"], [24.4, 30.9, 2, "32% Cl 3s, 32% C 2s"], [25.3, 13.5, 2, "72% Cl 3s"], [27.6, 51.5, 2, "46% N 2s, 24% C 2p"], [30.6, 48.6, 2, "42% N 2s, 30% C 2s"], [281.3, 435.5, 8, "99% C 1s", "DFT's"], [392.9, 601.3, 4, "100% N 1s", "DFT's"]], "BEB_cross_section_Å²": {"10 eV": 0.108, "12 eV": 1.01, "15 eV": 4.25, "20 eV": 10.8, "30 eV": 20.0, "50 eV": 27.4, "70 eV": 28.7, "100 eV": 27.7, "200 eV": 21.6, "500 eV": 12.5, "1000 eV": 7.5}, "its_peak": {"eV": 71, "Å²": 28.7}, "BEB_rate_coefficient_for_Maxwellian_electrons_m³_per_s": {"kT = 2 eV": 6.7e-16, "kT = 3 eV": 5.7e-15, "kT = 5 eV": 3.8e-14, "kT = 10 eV": 2e-13}, "agreement": "Its first level, at 9.15 eV, is 4% above ωB97M-V's vertical ionisation energy. Its peak is 14% above that on Hartree–Fock's levels, and its rate at kT = 3 eV is 32% above theirs."}, "in_ωB97M-V": {"dipole_moment_D": 7.2, "mean_polarisability_Å³": 20.3}, "atoms_in_ωB97X-D3(BJ)_Å": "Ge 0.000 0.000 0.000; Cl -1.616 0.492 -1.394; Cl -0.381 1.520 1.470; Cl 1.670 0.418 -1.287; C -1.602 -2.662 -0.101; N -0.530 -1.793 0.327; C 0.469 -2.097 1.187; C 0.601 -3.441 1.826; N 1.222 -1.050 1.322; C 2.408 -0.855 2.111; H -1.221 -3.553 -0.629; H -2.237 -2.099 -0.797; H -2.228 -2.988 0.747; H 1.472 -3.494 2.490; H 0.696 -4.211 1.045; H -0.307 -3.665 2.405; H 2.245 -0.034 2.828; H 3.246 -0.572 1.455; H 2.691 -1.759 2.672", "run_times": ["ωB97X-D3(BJ) relaxations of a neutral species, with its vibrations, and its single points in four functionals and with spin–orbit coupling, and its ions at that structure, its Hartree–Fock orbitals and its dipole in small fields, in PySCF (19 atoms): 1,150 s on 16 vCPUs (AMD EPYC).", "ωB97X-D3(BJ) single points of a neutral and its cation, with the neutral's Hartree–Fock orbitals and G0W0 levels, in PySCF (19 atoms): 244 s on 16 vCPUs (Intel Xeon)."]}